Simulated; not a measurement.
{"material": "amorphous Ti₄₈Lu₄₀Zr₁₂ oxide", "family": "amorphous high-κ oxides", "design": {"base": "Ti", "second": "Lu", "second_percent": 40, "third": "Zr", "third_percent": 12, "fourth": null, "fourth_percent": 0, "nitrogen": 0}, "nominal_atomic_percent": {"Lu": 14.29, "O": 64.29, "Ti": 17.14, "Zr": 4.29}, "method": "One cell of this glass, which learned potentials quenched from the melt and DFT then relaxed. One cell's values scatter about the glass's. Springs kept the hot anions from pairing. So fast a quench leaves more disorder than a real glass has, and the composition may really crystallise or unmix. VASP then calculated the cells in r²SCAN+rVV10 at one k-point, without spin. A cell counts as relaxed if no force is over 0.15 eV/Å. A learned potential proposes how the ions follow a strain or a field, and directions in which it slides are pinned. That can leave one cell's modulus a fifth too high. The moduli are Voigt's averages, an upper bound. Neighbours are counted within 1.32 times the cation's usual distance to its three nearest anions, and their means are over the cations. The mean bond length averages each kind of bond's median. The formation energy is from the elements' crystals and molecules, whose runs had their own cutoff and k-meshes, with no correction. The electrons' responses are plain r²SCAN's. The spectrum is of independent electrons on a finer mesh, with the empty bands raised by HSE06's shift. Tauc's line is fitted where α is 30,000 to 200,000 per cm, and no gap is given where it ends well below the cells' lowest transitions. The index is at 633 nm, from ε∞ in a finite field, with that spectrum's dispersion.", "check_against_measurements": {"summary": "Against measurements on dense films and bulk glasses of oxides and oxynitrides, this method's mean error, and its root-mean-square error in a change, were: density 1% low and 5% (45 cases); Young's modulus 18% low and 21% (29 cases); index 1% high and 3% (34 cases); dielectric constant κ 3% low and 37% (76 cases); Tauc gap 13% low and 23% (31 cases, and 1 with no value). Over amorphous materials of all sorts, they were 1% high and 2% for 50 bond lengths, and 1% high and 13% for 53 coordination numbers. No formation energy or thermal conductivity was compared.", "properties": {"density": {"bar": "met", "least_change_taken_as_resolved": "12%"}, "Young's modulus": {"bar": "missed, with an error in a change of 21% (23% among films), against a bar of 11% and 64% for predicting no change", "least_change_taken_as_resolved": "26%"}, "refractive index": {"bar": "missed, with an error in a change of 4.1% among films, against a bar of 3.5% and 19% for predicting no change", "least_change_taken_as_resolved": "7%"}, "dielectric constant κ": {"bar": "missed, with an error in a change of 37% (45% among films), against a bar of 15% and 90% for predicting no change", "least_change_taken_as_resolved": "57%"}, "Tauc gap": {"bar": "missed, with an error in a change of 23%, against a bar of 9% and 39% for predicting no change", "least_change_taken_as_resolved": "26%"}, "mean bond length": {"bar": "missed, with an error in a change of 2.7% among films, against a bar of 2% and 22% for predicting no change", "least_change_taken_as_resolved": "4%"}, "mean coordination number": {"bar": "missed, with an error in a change of 13% (15% among films), against a bar of 10% and 69% for predicting no change", "least_change_taken_as_resolved": "17%"}}}, "atoms_in_the_cell": {"Lu": 14, "O": 63, "Ti": 17, "Zr": 4}, "density_g_per_cm3": 6.515, "youngs_modulus_gpa": 116.449, "mean_coordination": 6.171, "mean_bond_length_angstrom": 2.098, "formation_energy_ev_per_atom": -3.569, "static_dielectric_constant": 25.103, "refractive_index": 2.219, "tauc_gap_ev": 4.193, "bulk_modulus_gpa": 74.013, "shear_modulus_gpa": 47.04, "electronic_dielectric_constant": 4.707, "hse06_gap_between_levels_at_gamma_ev": 3.949, "failures": [], "structure_from_the_learned_potential": {"cubic_cell_side_angstrom": 10.621, "positions_angstrom": {"Lu": [[4.504, 9.322, 2.371], [2.954, 8.008, 7.797], [8.267, 7.091, 7.105], [5.344, 5.062, 6.742], [8.462, 4.744, 4.322], [10.142, 7.599, 10.05], [10.532, 7.316, 4.65], [1.773, 0.971, 2.081], [1.997, 10.108, 5.6], [5.043, 1.882, 8.245], [1.475, 10.488, 9.631], [7.651, 2.0, 1.951], [8.178, 4.638, 9.479], [1.807, 3.376, 10.264]], "O": [[0.82, 6.505, 0.734], [8.669, 8.68, 0.951], [3.842, 9.635, 6.656], [9.17, 3.584, 7.886], [7.112, 6.086, 5.574], [4.857, 5.605, 4.686], [8.955, 0.626, 0.765], [3.956, 3.499, 7.182], [1.999, 5.466, 4.063], [10.261, 3.812, 10.326], [0.128, 0.557, 5.659], [1.586, 2.525, 3.67], [6.689, 5.761, 8.303], [8.988, 2.724, 5.144], [6.826, 8.735, 5.414], [4.088, 5.014, 2.238], [5.888, 3.333, 1.746], [10.43, 0.885, 3.06], [8.376, 0.826, 8.831], [4.383, 7.986, 4.252], [9.985, 9.582, 9.333], [6.306, 0.629, 0.472], [6.134, 8.401, 0.217], [1.344, 4.188, 1.679], [3.51, 0.096, 0.758], [9.807, 5.693, 5.871], [6.487, 8.325, 2.886], [9.023, 3.592, 2.531], [9.55, 8.946, 3.615], [4.088, 7.311, 9.477], [6.578, 2.993, 7.028], [3.209, 5.12, 10.424], [8.007, 2.822, 10.52], [9.466, 8.656, 6.191], [6.713, 3.237, 4.295], [4.088, 3.16, 4.046], [7.832, 0.393, 3.566], [5.586, 0.869, 5.619], [9.741, 6.135, 8.44], [3.208, 2.629, 1.428], [5.895, 10.474, 8.334], [0.768, 3.26, 6.06], [5.138, 0.962, 2.769], [2.895, 1.46, 5.869], [1.472, 4.17, 8.246], [4.94, 2.899, 10.08], [9.612, 6.144, 3.136], [5.466, 7.845, 7.444], [1.847, 7.957, 5.238], [8.123, 0.37, 6.238], [0.731, 9.707, 1.309], [0.184, 1.411, 8.457], [3.073, 10.575, 3.699], [6.774, 5.788, 3.003], [0.777, 1.546, 0.257], [2.808, 1.692, 8.709], [8.734, 6.06, 0.418], [3.297, 7.812, 1.569], [3.352, 6.236, 6.645], [1.727, 8.145, 9.62], [7.692, 8.247, 8.873], [6.067, 5.784, 0.143], [1.343, 9.7, 7.578]], "Ti": [[0.036, 2.067, 4.701], [5.616, 9.604, 6.793], [2.578, 6.974, 0.231], [5.893, 7.301, 9.249], [2.298, 2.745, 7.22], [4.714, 1.479, 1.008], [8.269, 9.782, 4.758], [10.475, 4.559, 7.327], [6.081, 7.193, 4.33], [7.257, 2.016, 5.696], [3.148, 6.632, 4.891], [4.771, 4.471, 0.494], [5.48, 4.279, 3.308], [9.799, 10.041, 2.055], [9.59, 1.938, 9.97], [2.53, 3.988, 3.006], [4.185, 1.351, 4.466]], "Zr": [[7.269, 7.167, 1.389], [10.134, 4.969, 1.53], [7.652, 10.01, 10.085], [9.821, 10.531, 7.524]]}}, "structure_relaxed_by_dft": {"cubic_cell_side_angstrom": 10.572, "positions_angstrom": {"Lu": [[4.578, 9.257, 2.209], [2.715, 7.956, 7.654], [8.162, 7.108, 7.092], [5.316, 5.02, 6.705], [8.407, 4.723, 4.333], [10.032, 7.551, 9.97], [10.511, 7.256, 4.594], [1.826, 0.962, 2.09], [1.92, 10.147, 5.531], [4.95, 1.831, 8.081], [1.522, 10.437, 9.629], [7.577, 1.958, 2.094], [8.111, 4.584, 9.429], [1.817, 3.342, 10.152]], "O": [[0.793, 6.437, 0.728], [8.666, 8.608, 0.979], [3.816, 9.526, 6.671], [9.066, 3.549, 7.841], [7.064, 6.061, 5.537], [4.831, 5.578, 4.619], [8.9, 0.588, 0.869], [3.854, 3.51, 7.121], [1.967, 5.514, 3.995], [10.246, 3.804, 10.253], [10.566, 0.602, 5.556], [1.56, 2.527, 3.653], [6.6, 5.685, 8.306], [8.898, 2.766, 5.314], [6.839, 8.73, 5.319], [4.055, 4.985, 2.184], [5.852, 3.318, 1.697], [10.433, 0.792, 3.03], [8.336, 0.925, 8.906], [4.37, 7.963, 4.17], [9.916, 9.606, 9.337], [6.306, 0.59, 0.543], [6.039, 8.39, 0.265], [1.376, 4.164, 1.643], [3.502, 0.107, 0.678], [9.737, 5.689, 5.824], [6.509, 8.296, 2.853], [9.303, 3.377, 2.778], [9.509, 8.919, 3.611], [4.036, 7.333, 9.279], [6.467, 2.976, 6.9], [3.196, 5.101, 10.305], [8.047, 2.878, 0.134], [9.446, 8.634, 6.19], [6.715, 3.175, 4.155], [4.062, 3.138, 4.009], [7.807, 0.598, 3.868], [5.516, 0.808, 5.62], [9.659, 6.077, 8.385], [3.223, 2.62, 1.386], [5.89, 10.383, 8.339], [0.724, 3.246, 5.976], [5.144, 0.966, 2.738], [2.9, 1.448, 5.841], [1.428, 4.195, 8.158], [4.967, 2.865, 9.962], [9.51, 6.11, 3.075], [5.749, 7.804, 7.356], [1.845, 7.938, 5.335], [8.014, 0.332, 6.392], [0.831, 9.613, 1.278], [0.202, 1.521, 8.452], [3.078, 10.495, 3.659], [6.752, 5.747, 2.971], [0.759, 1.533, 0.299], [2.769, 1.692, 8.672], [8.684, 5.965, 0.432], [3.285, 7.748, 1.489], [3.402, 6.224, 6.585], [1.636, 8.085, 9.54], [7.738, 8.118, 9.003], [5.999, 5.784, 0.16], [1.283, 9.756, 7.536]], "Ti": [[10.477, 2.115, 4.493], [5.607, 9.561, 6.761], [2.523, 6.912, 0.175], [5.834, 7.28, 9.214], [2.211, 2.75, 7.139], [4.722, 1.497, 0.935], [8.336, 9.755, 4.864], [10.37, 4.513, 7.252], [6.071, 7.179, 4.292], [7.266, 1.944, 5.631], [3.162, 6.632, 4.844], [4.749, 4.439, 0.455], [5.458, 4.257, 3.276], [9.833, 9.909, 1.997], [9.561, 1.935, 10.045], [2.529, 4.003, 2.988], [4.199, 1.315, 4.415]], "Zr": [[7.249, 7.11, 1.374], [10.097, 4.877, 1.527], [7.636, 9.964, 10.066], [9.798, 0.042, 7.543]]}}, "run_times": ["melt and quench on the learned potential PET-MAD-S 1.6 (with VASP's single points, to correct its pressure), 6 runs (98 to 101 atoms): 5,930 to 9,531 s each on 4 vCPUs (AMD EPYC).", "r²SCAN+rVV10 relaxation in VASP, 6 runs (98 to 101 atoms): 1,806 to 9,459 s each on 16 vCPUs (AMD EPYC, Intel Xeon).", "r²SCAN response to a field in VASP, 4 runs (98 to 101 atoms): 1,794 to 3,997 s each on 16 vCPUs (AMD EPYC, Intel Xeon).", "r²SCAN+rVV10 force constants in VASP, 4 runs (98 to 101 atoms): 1,477 to 1,729 s each on 16 vCPUs (AMD EPYC, Intel Xeon).", "r²SCAN+rVV10 elastic constants in VASP, 6 runs (98 to 101 atoms): 2,564 to 4,748 s each on 16 vCPUs (AMD EPYC, Intel Xeon).", "HSE06 levels in VASP, 4 runs (98 to 101 atoms): 477 to 887 s each on 16 vCPUs (AMD EPYC, Intel Xeon).", "r²SCAN optical spectrum in VASP, 4 runs (98 to 101 atoms): 868 to 1,124 s each on 16 vCPUs (AMD EPYC, Intel Xeon)."]}